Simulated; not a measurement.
{"formula": "UBi", "space_group": "R-3m", "property": "orbital make-up of the electronic states", "method": {"name": "r²SCAN+rVV10, with Löwdin's projections of the states", "program": "our DFT code", "known_error": "In our tests on 61 crystals, our DFT code and VASP agreed within 0.05 eV on a centre and 1 point on a share nine times in ten, but another choice of orbitals often changes a share by 10 to 60% of itself, and typically moves a centre by 0.1 eV, or by 0.3 for an early metal's d and 0.7 for a metal's p."}, "notes": ["Our DFT code projects the states on free atoms' orbitals, made orthogonal by Löwdin's method, and our own script averages over energy, so counts and shares are approximate.", "A shell's centre is the mean energy of the middle 80% of its filled states, over all its element's atoms, and its marks are the means around their 10% and 90% points. Its count includes its share of the bonds, so a formally empty shell has one too.", "Energies are from the Fermi level, and states are counted down to −12 eV, or −17 for U 6d, Bi 6s and Bi 6p. A shell may have gaps between its marks, so its centre is a mean and needn't be a level. Weight in a distant band can pull a mark far out, and the centre too.", "In reality the 5f states of U are much changed by spin–orbit coupling and by correlation, which are left out, so their figures are only a rough guide.", "Densities of states are of both spins, and are converged to about 5%, except beside narrow peaks and in dips. Those at the Fermi level are averaged over about 0.1 eV, so beside a steep edge they take in its tail.", "The rest of the states lies in shells that aren't named, such as most elements' outer s, or in no orbital, as between the atoms. Most metals' empty p shells aren't projected on, so their neighbours' counts and shares take in part of that weight.", "The d shell of U is wide enough to take in part of the neighbours' states, so its weight in the filled states and at the Fermi level can be too high.", "These states are calculated without spin–orbit coupling, which would split Bi 6p.", "The remaining notes are on the crystal's structure and ground state.", "A partly filled 5f shell has several states in r²SCAN, and a calculation can end in one that is up to 0.1 eV per atom above the lowest, with another gap and another ranking of the magnetic orders. In our tests, r²SCAN's volumes for metals with moments on uranium ran from 4% too small to 7% too large. An order of the 5f electrons can distort a crystal far more here than it really does: in our tests it strained a cubic one by 3.5%.", "DFT can miss strong correlation in the 5f bands of uranium, so the real states at the Fermi level may be quite different.", "r²SCAN+rVV10 can give a metal moments that are too large, or that the real one lacks, and can choose the wrong order."], "caution": "The crystal's structure or ground state is in some doubt; see the notes after the results.", "structure": {"cell": {"a": 4.443, "c": 11.601}, "sites": [["U", "3a", 0, 0, 0], ["Bi", "3b", 0, 0, 0.5]], "relaxed_in": "r²SCAN+rVV10", "starting_structure": "a measured one from the Crystallography Open Database"}, "values": {"filled_shells": {"U 6d": {"electrons_per_atom": 2.3, "centre_eV": null, "lower_mark_eV": null, "upper_mark_eV": -0.7}, "U 5f": {"electrons_per_atom": 3.0, "centre_eV": -0.66, "lower_mark_eV": -1.6, "upper_mark_eV": -0.4}, "Bi 6s": {"electrons_per_atom": 1.5, "centre_eV": -10.85, "lower_mark_eV": -11.2, "upper_mark_eV": -10.3}, "Bi 6p": {"electrons_per_atom": 3.5, "centre_eV": -2.42, "lower_mark_eV": -3.8, "upper_mark_eV": -1.5}}, "states_at_the_fermi_level_per_eV_per_atom": 0.19, "mean_states_per_eV_per_atom_in_ranges_from_the_fermi_level": {"−1.5 to 0 eV": 1.16, "−0.3 to 0 eV": 0.34, "0 to 0.3 eV": 0.22, "0 to 1.5 eV": 1.57}, "shares_at_the_fermi_level_percent": {"U 6d": 55, "U 5f": 34, "Bi 6p": 8, "the rest": 2}, "states_at_the_fermi_level_per_eV_per_atom_of_its_element": {"U 6d": 0.22, "U 5f": 0.13, "Bi 6s": 0.0, "Bi 6p": 0.032}}, "ground_state": {"method": "r²SCAN+rVV10", "program": "our DFT code", "energy_above_hull_meV_per_atom": 0, "magnetic_order": "ferromagnetic", "kind_of_order_is_decided_in_this_method": false}, "notes_on_the_results": {"notes": ["Part of U 6d lies far down, among the s bands, which pull its lower mark down to −8.7 eV, and can pull its centre too, which comes out at −2.63 eV, so neither is given as a value.", "Within 1.5 eV of the Fermi level the density of states, per eV and atom and averaged over about 0.1 eV, is highest (4.31) at −0.65 eV. It stays above half of that from −0.78 to −0.48 eV. Within 1.5 eV of the Fermi level it is lowest (0.18) at +0.05 eV.", "The remaining notes are on the crystal's structure and ground state.", "The crystal's relaxation began in space group Fm-3m with 2 atoms in the primitive cell, and didn't keep that symmetry.", "The ground state's moments on uranium are the spins alone, without the orbital moments that spin–orbit coupling brings. The real moments on uranium, and their order, may be quite different, and in many such metals they vanish.", "The magnetic order is undecided, since an order that lay near or below parallel spins in rougher runs has no final run on this structure.", "Spin–orbit coupling takes the ground state's density of states at the Fermi level from 0.19 to 0.24 per eV per atom."]}, "run_times": {"this_property": ["Our DFT code, r²SCAN+rVV10 single point with density of states (4 atoms, 9×9×9 k-mesh, 17×17×17 k-mesh for the density of states, spin-polarised): 42 s on 16 vCPUs (AMD EPYC)."]}}